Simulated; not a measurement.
{"material": "amorphous Ge₃₂Sb₂₇Te₂₄Se₁₇", "family": "infrared chalcogenide glasses", "design": {"base": "Ge", "second": "Te", "second_percent": 24, "third": "Sb", "third_percent": 27, "fourth": "Se", "fourth_percent": 17}, "nominal_atomic_percent": {"Ge": 32.0, "Sb": 27.0, "Se": 17.0, "Te": 24.0}, "method": "One cell of this glass, which learned potentials quenched from the melt and DFT then relaxed. One cell's values scatter about the glass's. The melts were cooled under a load, which was chosen to bring six trial glasses near their measured densities. So fast a quench leaves more disorder than a real glass has, and the composition may really crystallise or unmix. VASP then calculated the cells in r²SCAN+rVV10 at one k-point, without spin. A cell counts as relaxed if no force is over 0.15 eV/Å. A learned potential proposes how the ions follow a strain or a field, and directions in which it slides are pinned. That can leave one cell's modulus a fifth too high. The moduli are Voigt's averages, an upper bound. Neighbours are counted within 0.4 Å of the sum of their covalent radii but not across four-membered rings, and their means are over the atoms. The mean bond length averages each kind of bond's median. The formation energy is from the elements' crystals and molecules, whose runs had their own cutoff and k-meshes, with no correction. The electrons' responses are plain r²SCAN's. The spectrum is of independent electrons on a finer mesh, with the empty bands raised by HSE06's shift. Tauc's line is fitted where α is 100,000 to 400,000 per cm. The index is at 1550 nm, from that spectrum alone. The index leaves out the defects' absorption, below the Tauc gap or under 0.25 eV in r²SCAN. A nearly gapless cell's index can be a fifth from the others'.", "check_against_measurements": {"summary": "Against measurements on chalcogenide films and glasses, this method's mean error, and its root-mean-square error in a change, were: density 3% low and 4% (32 cases, and 1 with no value); Young's modulus 14% low and 20% (32 cases); index 7% high and 11% (18 cases); dielectric constant κ 4% high and 24% (8 cases, and 2 with no value); Tauc gap 22% low and 29% (27 cases). Over amorphous materials of all sorts, they were 1% high and 2% for 50 bond lengths, and 1% high and 13% for 53 coordination numbers. Between like materials the Tauc gap did no better than predicting no change. There were too few cases to judge dielectric constant κ. No formation energy or thermal conductivity was compared.", "properties": {"density": {"bar": "met", "least_change_taken_as_resolved": "10%"}, "Young's modulus": {"bar": "missed, with an error in a change of 20%, against a bar of 13% and 44% for predicting no change", "least_change_taken_as_resolved": "22%"}, "refractive index": {"bar": "missed, with an error in a change of 11%, against a bar of 3.5% and 22% for predicting no change", "least_change_taken_as_resolved": "13%"}, "mean bond length": {"bar": "missed, with an error in a change of 2.7% among films, against a bar of 2% and 22% for predicting no change", "least_change_taken_as_resolved": "4%"}, "mean coordination number": {"bar": "missed, with an error in a change of 13% (15% among films), against a bar of 10% and 69% for predicting no change", "least_change_taken_as_resolved": "17%"}}, "failed": {"Tauc gap, between like materials": "an error in a change of 29%, against a bar of 9% and 24% for predicting no change"}}, "atoms_in_the_cell": {"Ge": 31, "Sb": 26, "Se": 17, "Te": 23}, "density_g_per_cm3": 5.534, "youngs_modulus_gpa": 30.317, "mean_coordination": 2.928, "mean_bond_length_angstrom": 2.673, "formation_energy_ev_per_atom": 0.004, "refractive_index": 5.046, "tauc_gap_ev": 0.46, "bulk_modulus_gpa": 21.357, "shear_modulus_gpa": 11.998, "hse06_gap_between_levels_at_gamma_ev": 0.817, "failures": ["It gave no response to a field. The electrons didn't reach self-consistency."], "structure_from_the_learned_potential": {"cubic_cell_side_angstrom": 14.225, "positions_angstrom": {"Ge": [[10.716, 9.494, 9.526], [14.138, 9.056, 13.934], [12.685, 10.697, 10.465], [6.807, 5.308, 13.342], [0.692, 0.105, 12.371], [2.079, 8.255, 10.402], [13.067, 12.09, 8.357], [5.775, 12.191, 11.014], [9.304, 13.331, 9.133], [12.196, 3.1, 3.582], [13.259, 7.769, 2.844], [6.161, 0.161, 6.853], [2.859, 8.699, 1.558], [8.871, 13.201, 13.471], [6.25, 6.633, 4.008], [3.875, 0.806, 4.249], [13.908, 5.585, 9.108], [7.678, 1.641, 11.325], [14.117, 8.939, 11.441], [12.428, 13.877, 12.323], [9.971, 5.325, 4.917], [7.925, 13.405, 11.183], [6.315, 1.571, 13.347], [6.736, 3.226, 9.672], [6.379, 3.824, 4.063], [2.933, 10.904, 12.589], [6.404, 7.433, 0.436], [12.556, 8.047, 6.329], [6.295, 10.041, 0.02], [14.089, 4.562, 12.981], [2.893, 2.996, 4.992]], "Sb": [[6.905, 12.174, 3.835], [3.809, 0.923, 12.619], [10.895, 7.134, 8.218], [0.979, 1.647, 10.153], [4.061, 13.944, 9.97], [8.553, 6.366, 10.371], [2.841, 2.802, 0.777], [5.77, 5.481, 10.86], [5.85, 9.756, 9.846], [10.154, 2.593, 11.648], [9.013, 7.523, 6.072], [5.095, 8.387, 5.768], [4.808, 2.309, 8.035], [10.726, 0.817, 14.027], [3.244, 3.274, 11.011], [7.324, 10.185, 5.917], [14.162, 1.296, 3.269], [12.285, 4.329, 5.979], [1.881, 11.778, 3.544], [10.312, 13.895, 4.41], [9.564, 5.308, 2.259], [9.008, 10.642, 0.004], [9.66, 2.161, 3.048], [1.843, 12.133, 10.447], [0.1, 0.283, 6.053], [12.399, 13.41, 2.496]], "Se": [[8.511, 0.702, 7.543], [7.102, 14.107, 0.619], [1.047, 7.193, 0.672], [8.588, 3.323, 5.296], [11.854, 11.575, 12.55], [3.422, 0.38, 1.998], [12.161, 9.116, 0.972], [6.54, 11.548, 7.987], [6.167, 3.485, 0.559], [2.336, 4.875, 12.859], [6.237, 1.173, 4.501], [2.104, 6.2, 9.273], [4.879, 12.15, 13.311], [11.297, 8.664, 4.425], [4.727, 4.269, 5.984], [13.996, 6.31, 5.557], [13.541, 3.557, 10.715]], "Te": [[12.716, 6.808, 11.293], [1.827, 4.341, 3.049], [9.067, 3.981, 8.784], [12.357, 5.097, 1.799], [4.469, 6.445, 1.926], [9.405, 5.29, 12.978], [11.534, 0.415, 9.919], [6.66, 6.78, 7.583], [11.666, 1.081, 6.491], [8.667, 9.523, 11.158], [5.205, 10.471, 2.4], [9.365, 11.395, 2.734], [3.915, 8.451, 12.319], [1.163, 2.942, 6.881], [3.387, 12.934, 5.753], [13.452, 11.804, 4.587], [10.433, 11.399, 7.647], [14.181, 9.716, 7.491], [8.195, 7.863, 2.421], [1.893, 9.023, 4.085], [3.098, 10.11, 8.732], [1.236, 11.256, 0.318], [0.185, 1.949, 0.049]]}}, "structure_relaxed_by_dft": {"cubic_cell_side_angstrom": 14.275, "positions_angstrom": {"Ge": [[10.749, 9.473, 9.58], [14.216, 9.072, 14.026], [12.724, 10.706, 10.499], [6.877, 5.261, 13.449], [0.602, 0.117, 12.406], [2.083, 8.36, 10.497], [13.079, 12.12, 8.373], [5.762, 12.306, 11.119], [9.33, 13.33, 9.134], [12.31, 3.084, 3.63], [13.258, 7.864, 2.848], [6.148, 0.185, 6.848], [3.003, 8.68, 1.582], [8.85, 13.194, 13.548], [6.435, 6.75, 4.074], [3.901, 0.9, 4.162], [13.933, 5.663, 9.102], [7.731, 1.618, 11.375], [14.154, 8.963, 11.526], [12.384, 13.876, 12.32], [10.044, 5.287, 5.063], [7.977, 13.421, 11.238], [6.318, 1.559, 13.367], [6.815, 3.209, 9.719], [6.471, 3.866, 4.097], [2.919, 11.075, 12.636], [6.499, 7.416, 0.434], [12.55, 8.023, 6.315], [6.278, 10.037, 14.056], [14.096, 4.67, 13.039], [2.914, 3.091, 4.935]], "Sb": [[6.816, 12.172, 3.787], [3.791, 1.067, 12.561], [10.888, 7.133, 8.239], [0.826, 1.691, 10.169], [4.098, 14.04, 9.97], [8.555, 6.316, 10.33], [2.776, 2.876, 0.735], [5.838, 5.439, 10.982], [5.827, 9.89, 9.867], [10.201, 2.57, 11.781], [8.941, 7.475, 6.14], [5.026, 8.38, 5.907], [4.844, 2.359, 8.022], [10.728, 0.738, 14.109], [3.142, 3.378, 10.915], [7.217, 10.252, 5.974], [0.019, 1.218, 3.371], [12.422, 4.283, 6.056], [1.915, 11.825, 3.548], [10.381, 13.883, 4.463], [9.62, 5.249, 2.377], [9.008, 10.633, 14.271], [9.746, 2.082, 3.076], [1.81, 12.347, 10.499], [0.124, 0.238, 6.203], [12.475, 13.435, 2.522]], "Se": [[8.512, 0.644, 7.544], [7.067, 14.135, 0.624], [1.068, 7.223, 0.784], [8.649, 3.26, 5.335], [11.845, 11.575, 12.577], [3.492, 0.458, 1.893], [12.168, 9.089, 0.916], [6.429, 11.747, 8.009], [6.225, 3.428, 0.587], [2.289, 4.964, 12.821], [6.274, 1.25, 4.498], [2.059, 6.381, 9.231], [4.807, 12.349, 13.371], [11.247, 8.584, 4.412], [4.786, 4.343, 5.995], [14.064, 6.316, 5.574], [13.508, 3.64, 10.746]], "Te": [[12.718, 6.849, 11.326], [1.778, 4.433, 2.992], [9.195, 3.945, 8.838], [12.397, 5.2, 1.877], [4.596, 6.431, 2.034], [9.476, 5.181, 13.059], [11.574, 0.357, 9.872], [6.678, 6.759, 7.795], [11.737, 1.098, 6.548], [8.685, 9.515, 11.182], [5.313, 10.386, 2.244], [9.326, 11.45, 2.719], [3.959, 8.605, 12.388], [1.3, 2.847, 6.953], [3.5, 13.021, 5.65], [13.526, 11.686, 4.541], [10.472, 11.376, 7.665], [14.189, 9.707, 7.41], [8.417, 7.861, 2.288], [2.299, 9.093, 4.209], [3.024, 10.221, 8.784], [1.204, 11.33, 0.329], [0.119, 1.944, 0.093]]}}, "run_times": ["melt and quench on a learned NEP in LAMMPS, and an anneal on PET-MAD-S 1.6, 6 runs (97 to 103 atoms): 1,117 to 1,240 s each on 4 vCPUs (AMD EPYC).", "r²SCAN+rVV10 relaxation in VASP, 6 runs (97 to 103 atoms): 322 to 1,693 s each on 16 vCPUs (AMD EPYC).", "r²SCAN response to a field in VASP, 3 runs (97 to 103 atoms): 3,188 to 6,381 s each on 16 vCPUs (AMD EPYC).", "r²SCAN+rVV10 elastic constants in VASP, 6 runs (97 to 103 atoms): 808 to 1,514 s each on 16 vCPUs (AMD EPYC, Intel Xeon).", "HSE06 levels in VASP, 4 runs (97 to 103 atoms): 166 to 208 s each on 16 vCPUs (AMD EPYC, Intel Xeon).", "r²SCAN optical spectrum in VASP, 4 runs (97 to 103 atoms): 526 to 618 s each on 16 vCPUs (AMD EPYC, Intel Xeon).", "r²SCAN+rVV10 force constants in VASP, 2 runs (103 atoms): 636 to 712 s each on 16 vCPUs (AMD EPYC).", "r²SCAN response to a field in VASP, with no result: 6,693 s on 16 vCPUs (AMD EPYC)."]}